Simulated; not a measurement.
{"formula": "Pr3Au6Sn5", "space_group": "Pmmn", "property": "plasma frequency and Fermi velocity", "method": {"name": "r²SCAN", "program": "Our DFT code and BoltzTraP2 26.3.1", "known_error": "In our tests on 28 metals, its plasma frequencies missed the measured ones by 13% in the median and were mostly too high, most of all in the magnets Fe and FeSn, at 1.7 and 2.6 times the measured."}, "notes": ["BoltzTraP2 interpolated the bands from 1043 irreducible k-points. The sums over the Fermi surface are at 300 K, without spin–orbit coupling. The plasma frequency is Drude's, unscreened. All electrons are taken to have one mean free path λ, which isn't calculated. Correlations that make electrons heavier are left out.", "The remaining notes are on the crystal's structure and ground state.", "Pr is calculated as trivalent, with its 4f electrons held in the core, so their moment and levels are left out. Its PAW file is pslibrary's, regenerated with an added f projector that was set by agreement with VASP.", "The ground state's values with spin–orbit coupling are our DFT code's without it, plus the changes that VASP finds in r²SCAN, since our DFT code can't add it with our PAW files that hold 4f electrons in the core."], "structure": {"origin_choice": 2, "cell": {"a": 4.575, "b": 13.609, "c": 10.475}, "sites": [["Pr", "2a", 0.25, 0.25, 0.2441], ["Pr", "4e", 0.25, 0.5691, 0.2456], ["Au", "2b", 0.25, 0.75, 0.0358], ["Au", "2b", 0.25, 0.75, 0.4522], ["Au", "4e", 0.25, 0.1033, 0.979], ["Au", "4e", 0.25, 0.5831, 0.6217], ["Sn", "2a", 0.25, 0.25, 0.7825], ["Sn", "4e", 0.25, 0.1116, 0.5225], ["Sn", "4e", 0.25, 0.5869, 0.8767]], "relaxed_in": "r²SCAN", "starting_structure": "a calculated one from the Materials Project"}, "values": {"plasma_frequency_eV": 3.31, "rms_fermi_velocity_1e5_m_per_s": 5.21, "resistivity_times_mean_free_path_1e-16_ohm_m2": 25.0, "lowest_plasma_frequency_eV": 2.37, "highest_plasma_frequency_eV": 4.29, "resistivity_times_mean_free_path_along_best_axis_1e-16_ohm_m2": 16.0, "resistivity_times_mean_free_path_along_worst_axis_1e-16_ohm_m2": 42.1}, "ground_state": {"method": "r²SCAN", "program": "our DFT code", "energy_above_hull_meV_per_atom": 0, "magnetic_order_without_4f_moments": "none"}, "notes_on_the_results": {"notes": ["The plasma frequency is 4.29 eV along a, 2.96 along c and 2.37 along b, with a root mean square of 3.31. On their own k-mesh, these sums have 0.36 states per eV and atom at the Fermi level.", "The resistivity times λ is 16.0 × 10⁻¹⁶ Ω m² along a, 29.9 along c and 42.1 along b, with a harmonic mean of 25.0."]}, "run_times": {"this_property": ["Our DFT code, r²SCAN single point with band energies, 10 runs (28 atoms, 72 k-points): from 34 s (bands at 72 k-points) to 7.8 min (bands at 320 k-points) on 16 vCPUs, summing to 47 min.", "BoltzTraP2, band interpolation and Boltzmann transport, 5 runs (28 atoms): from 4 s (12 bands, 30 irreducible k-points) to 9 s (13 bands, 1,043 irreducible k-points) on 4 vCPUs (AMD EPYC), summing to 25 s.", "Together these used 13 vCPU-hours."]}}